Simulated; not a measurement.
{"formula": "Sc2NiIn2Sn4", "space_group": "Cmmm", "property": "relaxed structure and formation energy", "method": {"name": "r²SCAN", "program": "dft", "known_error": "On alloys and other crystals with few anions or none in our tests, it missed measured formation enthalpies by 0.05 eV per atom and volumes by 1.5% on average. Its competing phases and elements may have used any of our builds. Put on one zero, their energies agreed within 0.13 meV per atom in nine of ten, but about one magnetic run in fifty ended in another state."}, "notes": ["A learned potential took the relaxation's first steps, and DFT finished it. No distortion of lower symmetry was looked for, except any that an order of spins or orbitals brings, so the crystal may be unstable against one.", "The values with spin–orbit coupling rest on a further run, with no atom moved. All the others leave it out.", "The hull is built from a list of measured and predicted phases of these elements, in the same method. Most of those were relaxed by a learned potential and then loosely by DFT, which in a few left the potential's cell as it was.", "In our tests the cohesive energies of 22 transition metals missed by 0.4 eV per atom on average, and a compound carries its elements' errors in proportion.", "The states at the Fermi level are averaged over about 0.1 eV.", "A label such as Sn1 counts that element's sites, in the structure's order.", "Our list of phases has no other structure of this formula, so none was compared.", "r²SCAN puts grey tin, the reference for Sn, about 0.1 eV per atom too far below white tin, the metal (against the real difference in Mehl et al., arXiv:2010.07168). So a metal's formation energy can be about 0.1 eV too high for each Sn atom, as our fit to measured intermetallics also finds, with a wide scatter. That changes its energy above the hull only where elemental Sn is a competing phase."], "structure": {"cell": {"a": 4.244, "b": 22.011, "c": 4.274}, "sites": [["Sc", "4i", 0, 0.1831, 0], ["Ni", "2c", 0.5, 0, 0.5], ["In", "4j", 0, 0.073, 0.5], ["Sn", "4i", 0, 0.4283, 0], ["Sn", "4j", 0, 0.2974, 0.5]], "relaxed_in": "r²SCAN", "before_relaxation": {"source": "a calculated one, made by putting other elements into a structure from the Materials Project or the Crystallography Open Database and relaxing it with the learned potential PET-OMat", "space_group": "Cmmm", "cell": {"a": 4.321, "b": 21.912, "c": 4.289}, "sites": [["Sc", "4i", 0, 0.1825, 0], ["Ni", "2c", 0.5, 0, 0.5], ["In", "4j", 0, 0.0733, 0.5], ["Sn", "4i", 0, 0.4272, 0], ["Sn", "4j", 0, 0.2981, 0.5]]}}, "values": {"formation_energy_eV_per_atom": -0.377, "energy_above_hull_meV_per_atom": 12, "cohesive_energy_eV_per_atom": 3.77, "band_gap_eV": 0.0, "states_at_fermi_level_per_eV_per_atom": 0.44, "unenhanced_sommerfeld_coefficient_mJ_per_K2_per_mol_of_atoms": 1.03, "density_g_per_cm3": 7.1, "volume_Å3_per_atom": 22.18, "magnetic_order": "none", "formation_energy_with_spin_orbit_eV_per_atom": -0.378, "band_gap_with_spin_orbit_eV": 0.0, "states_at_fermi_level_with_spin_orbit_per_eV_per_atom": 0.43, "dimensions_of_bonding": 3, "is_polar": false, "nearest_neighbours_Å": {"Ni–In": 2.66, "Ni–Sn": 2.66, "Sn–Sn": 2.98, "Sc–Sn": 3.04}, "neighbours": {"Sc": "8 Sn (4 at 3.04, 2 at 3.24 and 2 at 3.30 Å), 2 In at 3.23 Å and 2 Sc at 3.63 Å [distorted cuboctahedron]", "Ni": "4 Sn at 2.66 Å and 4 In at 2.66 Å", "In": "2 Ni at 2.66 Å (106° apart), 6 Sn (4 at 3.01 and 2 at 3.55 Å), 1 In at 3.22 Å and 2 Sc at 3.23 Å", "Sn1": "2 Ni at 2.66 Å (107° apart), 4 In at 3.01 Å, 3 Sn (1 at 3.16 and 2 at 3.59 Å) and 2 Sc at 3.24 Å", "Sn2": "4 Sn (2 at 2.98 and 2 at 3.59 Å), 6 Sc (4 at 3.04 and 2 at 3.30 Å) and 2 In at 3.55 Å [distorted cuboctahedron]"}, "lowest_mixture_of_other_formulas": [{"formula": "ScSn2", "space_group": "I4_1/amd", "share_of_atoms": 0.575, "formation_energy_eV_per_atom": -0.473, "structure_is_from": "the Materials Project"}, {"formula": "ScNi2In7", "space_group": "I4/mmm", "share_of_atoms": 0.24, "formation_energy_eV_per_atom": -0.297, "structure_is_from": "our own calculations"}, {"formula": "NiInSn", "space_group": "F-43m", "share_of_atoms": 0.163, "formation_energy_eV_per_atom": -0.198, "structure_is_from": "OQMD"}, {"formula": "Sc3Ni4Sn3", "space_group": "P3m1", "share_of_atoms": 0.022, "formation_energy_eV_per_atom": -0.634, "structure_is_from": "our own calculations"}], "energy_above_that_mixture_meV_per_atom": 12}, "notes_on_the_results": {"notes": ["The formation energy is relative to hcp Sc (ferromagnetic in r²SCAN, unlike the real metal; the moments lower that metal by about 40 meV per Sc atom), ferromagnetic fcc Ni, tetragonal In and grey Sn.", "No lower state came from starting with parallel or opposed spins."]}, "run_times": {"relaxation_and_ground_state": ["r²SCAN single point, 8 runs (9 atoms): from 11 s (160 k-points, light settings) to 31 s (160 k-points, spin-polarised, light settings) on 4 vCPUs (AMD EPYC), summing to 2.6 min.", "r²SCAN single point, 4 runs (18 atoms, 80 k-points, spin-polarised, light settings): 14 to 19 s each on 16 vCPUs (AMD EPYC), summing to 63 s.", "r²SCAN relaxation, 2 runs (9 atoms): 13 s (243 k-points, 6 steps) and 16 s (480 k-points, 5 steps) on 16 vCPUs (AMD EPYC).", "r²SCAN single point with band energies (9 atoms, 243 k-points, bands at 254 k-points): 12 s on 16 vCPUs (AMD EPYC).", "r²SCAN single point with density of states (9 atoms, 100 k-points, 800-point k-mesh for the density of states): 8 s on 16 vCPUs (AMD EPYC).", "r²SCAN+SOC single point with density of states (9 atoms, 100 k-points, 800-point k-mesh for the density of states): 30 s on 16 vCPUs (AMD EPYC).", "Together these used 48 vCPU-minutes."]}}